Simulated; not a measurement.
{"formula": "Y2O2Se", "space_group": "I4/mmm", "property": "relaxed structure and formation energy", "method": {"name": "r²SCAN", "program": "dft", "known_error": "On oxides and halides in our tests, it missed measured formation enthalpies by 0.07 eV per atom and volumes by 1% on average. Its competing phases and elements may have used any of our builds. Put on one zero, their energies agreed within 0.13 meV per atom in nine of ten, but about one magnetic run in fifty ended in another state."}, "notes": ["A learned potential took the relaxation's first steps, and DFT finished it. No distortion of lower symmetry was looked for, except any that an order of spins or orbitals brings, so the crystal may be unstable against one.", "The hull is built from a list of measured and predicted phases of these elements, in the same method. Most of those were relaxed by a learned potential and then loosely by DFT, which in a few left the potential's cell as it was.", "In our tests the cohesive energies of 22 transition metals missed by 0.4 eV per atom on average, and a compound carries its elements' errors in proportion.", "The formation energy is relative to hcp Y (ferromagnetic in r²SCAN, unlike the real metal; the moments lower that metal by about 40 meV per Y atom), O₂ molecules and trigonal Se.", "The relaxed crystal is itself among the listed phases, one from the Materials Project.", "The gap in r²SCAN is typically 20 to 30% too narrow, by our tests."], "values": {"formation_energy_eV_per_atom": -3.375, "energy_above_hull_meV_per_atom": 45, "cohesive_energy_eV_per_atom": 6.67, "band_gap_eV": 2.62, "gap_is_direct": false, "least_direct_gap_eV": 3.09, "density_g_per_cm3": 5.44, "volume_Å3_per_atom": 17.63, "magnetic_order": "none", "dimensions_of_bonding": 3, "is_polar": false, "nearest_neighbours_Å": {"Y–O": 2.22, "Y–Se": 3.3}, "neighbours": {"Y": "4 O at 2.22 Å and 4 Se at 3.30 Å [YO₄Se₄ square antiprism]", "O": "4 Y at 2.22 Å", "Se": "8 Y at 3.30 Å"}, "shortest_distances_of_other_pairs_Å": {"Y–Y": 3.51}, "lowest_mixture_of_other_formulas": [{"formula": "Y2O3", "space_group": "Ia-3", "share_of_atoms": 0.5, "formation_energy_eV_per_atom": -3.871, "structure_is_from": "the Materials Project"}, {"formula": "Y2OSe2", "space_group": "Pnma", "share_of_atoms": 0.5, "formation_energy_eV_per_atom": -2.796, "structure_is_by_analogy": true}], "energy_above_that_mixture_meV_per_atom": -41}, "structure": {"cell": {"a": 3.82, "c": 12.079}, "sites": [["Y", "4e", 0, 0, 0.3429], ["O", "4d", 0, 0.5, 0.25], ["Se", "2a", 0, 0, 0]], "relaxed_in": "r²SCAN", "before_relaxation": {"source": "a calculated one from the Alexandria database", "space_group": "I4/mmm", "cell": {"a": 3.851, "c": 12.187}, "sites": [["Y", "4e", 0, 0, 0.3431], ["O", "4d", 0, 0.5, 0.25], ["Se", "2a", 0, 0, 0]]}}, "notes_on_the_results": {"notes": ["Through its 4 O and 4 Se, Y shares faces with 5 Y, edges with 8 Y, and corners with 8 Y.", "The crystal lies 45 meV per atom above another structure of this formula, one from the Materials Project in space group P-3m1. That structure has a formation energy of −3.421 eV per atom and 17.3 Å³ per atom, and is listed with 5 atoms in its primitive cell. On its own mesh of k-points, that structure's gap is 2.6 eV in r²SCAN.", "No moments survive from a start with parallel spins.", "The band gap is indirect, from a point near k = (0.39, 0, 0) to the zone-boundary point k = (0.5, 0.5, 0). The least direct gap lies at Γ. Here k is in the reciprocal axes of the conventional cell."]}, "run_times": {"relaxation_and_ground_state": ["The learned potential PET-MAD, first guess at the structure, which DFT may not use (5 atoms): 9 s on 4 vCPUs (AMD EPYC).", "r²SCAN single point, 2 runs (5 atoms): 5 s (400 k-points) and 6 s (100 k-points, spin-polarised) on 4 vCPUs.", "r²SCAN relaxation (5 atoms, 100 k-points, 5 steps): 5 s on 4 vCPUs (Intel Xeon).", "r²SCAN single point with band energies, 4 runs (5 atoms, 100 k-points): from 4 s (bands at 14 k-points) to 7 s (bands at 66 k-points) on 4 vCPUs, summing to 20 s.", "Together these used 3.0 vCPU-minutes."]}}